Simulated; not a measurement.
{"formula": "Ni4BP", "space_group": "P4/mmm", "property": "relaxed structure and formation energy", "method": {"name": "r²SCAN", "program": "dft", "known_error": "On alloys and other crystals with few anions or none in our tests, it missed measured formation enthalpies by 0.05 eV per atom and volumes by 1.5% on average. Its competing phases and elements may have used any of our builds. Put on one zero, their energies agreed within 0.13 meV per atom in nine of ten, but about one magnetic run in fifty ended in another state."}, "notes": ["A learned potential took the relaxation's first steps, and DFT finished it. No distortion of lower symmetry was looked for, except any that an order of spins or orbitals brings, so the crystal may be unstable against one.", "The hull is built from a list of measured and predicted phases of these elements, in the same method. Most of those were relaxed by a learned potential and then loosely by DFT, which in a few left the potential's cell as it was.", "In our tests the cohesive energies of 22 transition metals missed by 0.4 eV per atom on average, and a compound carries its elements' errors in proportion.", "The states at the Fermi level are averaged over about 0.1 eV.", "Our list of phases has no other structure of this formula, so none was compared."], "structure": {"cell": {"a": 3.5, "c": 5.144}, "sites": [["Ni", "4i", 0, 0.5, 0.2339], ["B", "1a", 0, 0, 0], ["P", "1d", 0.5, 0.5, 0.5]], "relaxed_in": "r²SCAN", "before_relaxation": {"source": "a calculated one from the Alexandria database", "space_group": "P4/mmm", "cell": {"a": 3.54, "c": 5.166}, "sites": [["Ni", "4i", 0, 0.5, 0.2344], ["B", "1a", 0, 0, 0], ["P", "1d", 0.5, 0.5, 0.5]]}}, "values": {"formation_energy_eV_per_atom": -0.368, "energy_above_hull_meV_per_atom": 58, "cohesive_energy_eV_per_atom": 5.07, "band_gap_eV": 0.0, "states_at_fermi_level_per_eV_per_atom": 0.49, "unenhanced_sommerfeld_coefficient_mJ_per_K2_per_mol_of_atoms": 1.15, "density_g_per_cm3": 7.29, "volume_Å3_per_atom": 10.5, "magnetic_order": "none", "dimensions_of_bonding": 3, "is_polar": false, "nearest_neighbours_Å": {"Ni–B": 2.12, "Ni–P": 2.22}, "neighbours": {"Ni": "2 B at 2.12 Å, 2 P at 2.22 Å and 6 Ni (1 at 2.41, 4 at 2.47 and 1 at 2.74 Å) [NiB₂P₂ tetrahedron, angles 104 to 111°]", "B": "8 Ni at 2.12 Å [BNi₈ cube]", "P": "8 Ni at 2.22 Å [PNi₈ cube]"}, "lowest_mixture_of_other_formulas": [{"formula": "Ni6BP2", "space_group": "P-62m", "share_of_atoms": 0.75, "formation_energy_eV_per_atom": -0.472, "structure_is_by_analogy": true}, {"formula": "Ni2B", "space_group": "I4/mcm", "share_of_atoms": 0.25, "formation_energy_eV_per_atom": -0.288, "structure_is_from": "the Materials Project"}], "energy_above_that_mixture_meV_per_atom": 58}, "notes_on_the_results": {"notes": ["The formation energy is relative to ferromagnetic fcc Ni, α-rhombohedral B and black P (measured enthalpies usually start from red P or else from white P, which lies higher).", "The relaxed crystal is itself among the listed phases, one from Alexandria.", "No lower state came from starting with parallel spins."]}, "run_times": {"relaxation_and_ground_state": ["The learned potential PET-OMat, first guess at the structure, which DFT may not use (6 atoms): 10 s on 4 vCPUs (AMD EPYC).", "r²SCAN single point, 5 runs (6 atoms): from 6 s (490 k-points, light settings) to 11 s (1,372 k-points) on 4 vCPUs (AMD EPYC), summing to 42 s.", "r²SCAN relaxation (6 atoms, 576 k-points, 6 steps): 17 s on 4 vCPUs (AMD EPYC).", "r²SCAN single point with band energies (6 atoms, 640 k-points, bands at 298 k-points): 12 s on 4 vCPUs (AMD EPYC).", "Together these used 5.4 vCPU-minutes."]}}